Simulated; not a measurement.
{"material": "amorphous SiO₂/largely crystalline HfO₂ with an oxide layer of 75% V and 25% W", "family": "dipole layers between amorphous silica and largely crystalline hafnia", "design": {"dopant": "W", "codopant": "V", "share": 75}, "added_cations_1e14_per_cm2": {"V": 5.44, "W": 1.81}, "method": "Learned potentials made this structure. NEP89 quenched the two films, and PET-MAD relaxed them, and then, with every mass set to 25 u, melted the middle of the stack at 5000 K, held it at 3200 K for 4.5 ps, cooled it to 1400 K in 9 ps and then to 100 K, and relaxed it. r²SCAN at 500 eV (PAW, Γ point, dipole correction) then relaxed it for up to 12 steps, towards 0.12 eV/Å. Atoms tagged 0 stayed where the potentials put them, and those tagged 2 moved as one body. The undoped stacks' and crystalline oxides' values were calculated beforehand in the DFT code, with the same PAW files. A threshold shift is the vacuum step of a blank, which is the same stack with a layer of HfO₂, less this stack's.", "check_against_measurements": "This method missed its check: for six elements, differences between mean shifts were 0.32 V off, where 0.25 was allowed and predicting no change gives 0.44. That supports a large change's direction, and not its size. The other quantities are unchecked. No measured shift was compared for V. No measured shift was compared for W.", "limits": "There is no silicon channel, gate metal or fixed charge, and the layer was put at the interface by hand. The potentials have no explicit long-range electrostatics. PET-MAD's energies favour large dipoles more than r²SCAN's do, so it probably exaggerates differences between layers. The slab's free faces can set its gap. The melt's height is fixed by an assumed volume for each oxide, which the added thickness mostly repeats.", "note": "This is one small glass. Its step scatters from glass to glass by 0.6 to 1.2 V, depending on the layer, so only the mean of many is a prediction. A state's shares are as the DFT code divides it among the atoms, and another division would give other shares.", "zero_of_the_shifts": "The blank only adds HfO₂ to HfO₂, which should shift nothing, yet its vacuum step lies 0.26 ± 0.05 V from that of the stack with no layer, for an unknown cause. So the zero of these shifts is unsure by about that much, and those from the blank were mostly more negative than the measured ones. This layer's mean shift is negative from the blank and positive from the stack with no layer, so the calculation doesn't show which way it moves a threshold.", "threshold_shift_of_all_cells_V": {"mean": -0.19, "standard_error": 0.072, "cells": 119, "mean_from_the_stack_with_no_layer": 0.081}, "left_out_of_the_mean_because": "the gap was under 0.2 eV", "r2SCAN": {"vacuum_step_hafnia_less_silica_eV": -2.924, "slab_gap_eV": 0.036, "highest_filled_state_shares": {"Si": 0.05, "O": 0.95, "Hf": 0.0, "V": 0.0, "W": 0.0}, "lowest_empty_state_shares": {"Si": 0.01, "O": 0.24, "Hf": 0.01, "V": 0.75, "W": 0.0}, "threshold_shift_V": 1.763, "largest_force_left_eV_per_angstrom": 0.104, "dopants": {"V": {"effective_coordination_number": 3.78, "oxygen_bond_angstrom": 1.722, "share_of_its_oxygens_on_Si": 0.09, "share_of_its_oxygens_on_Hf": 0.59}, "W": {"effective_coordination_number": 4.68, "oxygen_bond_angstrom": 1.838, "share_of_its_oxygens_on_Si": 0.3, "share_of_its_oxygens_on_Hf": 0.2}}, "Si_O_Si_bridges": 44, "oxygens_on_one_Si": 8, "O_O_bonds": 0}, "structure_from_the_learned_potentials": {"cell_angstrom": [10.5, 10.5, 31.0], "elements": "Si Si O O Si O Si O Si Si O O O O O O Si O O Si O O Si O O O O O Si O O O O Si O O Si Si O O Si O Si Si O O Si Si O O O O O O Si O O O O O O O Si O O Si O Si Si O O Si O O O O O O Hf O Hf O O O Hf O O O O O O O Hf O O Hf O O O Hf O Hf Hf Hf Hf O Hf O Hf Hf O Hf O O O O O Hf O O Hf Hf O O Hf Hf O O O O O O O O O Hf Hf O O O Hf O Hf Hf V O O W O O V O O O V O V O O O O O V O O O V O O O O O W", "tags": "01010000111000011101111001001111111001100001110001010110001110011110111022211112211121111122122211112122122121122121211221212111121112221121111211111111111111111111111111111", "positions_angstrom": [[4.026, 0.804, 6.402], [10.284, 3.39, 11.179], [7.85, 9.579, 5.556], [6.755, 7.456, 10.14], [6.425, 9.243, 6.313], [7.815, 1.216, 8.769], [9.622, 6.257, 6.231], [5.628, 2.714, 9.049], [2.806, 7.511, 9.036], [2.645, 2.802, 10.621], [2.117, 4.803, 14.656], [0.784, 2.546, 5.711], [5.471, 4.987, 5.762], [0.204, 5.222, 5.53], [9.85, 6.064, 7.85], [2.21, 8.697, 8.192], [5.302, 1.529, 10.293], [7.82, 9.035, 15.162], [6.724, 6.075, 7.823], [5.847, 6.55, 9.103], [10.296, 4.472, 9.976], [3.401, 4.185, 10.298], [8.128, 4.627, 13.06], [9.876, 7.841, 5.884], [8.093, 5.905, 5.721], [3.282, 8.06, 10.552], [2.8, 4.302, 5.65], [1.184, 4.244, 7.723], [6.893, 7.232, 11.742], [4.944, 10.39, 10.286], [1.674, 6.3, 9.228], [2.163, 2.158, 9.233], [5.768, 10.365, 16.447], [4.714, 4.086, 9.327], [5.7, 5.177, 9.966], [3.598, 0.368, 7.935], [8.024, 10.09, 8.679], [8.167, 9.458, 13.612], [7.614, 5.847, 12.162], [4.524, 2.376, 6.246], [1.084, 0.961, 6.014], [5.212, 10.276, 5.929], [9.383, 9.387, 6.125], [8.136, 1.203, 10.373], [3.978, 1.986, 11.175], [1.328, 3.002, 11.559], [1.238, 4.073, 6.111], [2.177, 0.593, 8.724], [4.113, 4.438, 7.903], [3.781, 9.414, 12.557], [6.049, 7.687, 5.915], [4.377, 7.046, 8.61], [2.629, 0.649, 5.533], [8.334, 10.042, 10.307], [4.519, 8.081, 13.345], [6.734, 9.429, 7.915], [9.28, 9.691, 7.731], [1.032, 0.646, 7.602], [6.733, 1.616, 11.104], [9.486, 4.029, 12.429], [10.278, 3.482, 16.289], [10.432, 10.447, 5.432], [4.257, 4.004, 6.345], [9.415, 2.05, 10.826], [6.87, 3.494, 13.076], [6.316, 8.947, 15.8], [7.375, 0.36, 13.384], [0.467, 5.274, 8.743], [3.579, 9.611, 10.818], [5.42, 8.817, 14.452], [6.28, 7.718, 16.839], [6.55, 6.152, 6.228], [5.439, 9.882, 24.756], [7.905, 8.463, 23.413], [2.889, 10.006, 24.869], [1.269, 8.38, 19.055], [6.478, 6.724, 21.327], [0.08, 1.15, 22.805], [7.875, 10.219, 19.469], [10.412, 10.033, 24.912], [9.741, 1.459, 24.559], [4.171, 10.296, 20.591], [2.154, 4.524, 19.208], [4.945, 1.216, 13.5], [9.508, 4.796, 24.426], [5.246, 8.567, 22.613], [3.561, 0.233, 17.746], [8.636, 6.208, 17.134], [0.278, 0.659, 15.911], [0.196, 4.94, 22.794], [3.0, 6.663, 24.797], [7.929, 4.611, 23.242], [5.022, 8.226, 20.617], [0.504, 3.122, 24.706], [8.374, 6.489, 24.887], [6.66, 10.067, 23.186], [6.764, 10.466, 21.231], [6.614, 3.172, 20.892], [5.376, 4.962, 22.815], [7.71, 3.137, 19.121], [5.468, 1.407, 22.95], [5.568, 4.96, 20.798], [4.144, 8.345, 24.307], [1.834, 3.118, 23.18], [10.328, 8.089, 20.562], [2.657, 8.372, 22.893], [1.545, 10.069, 23.263], [1.875, 0.646, 13.474], [4.196, 1.159, 24.56], [5.403, 1.431, 20.793], [1.489, 6.637, 21.015], [9.566, 8.138, 24.464], [0.314, 6.549, 24.768], [3.694, 8.351, 19.07], [2.734, 4.91, 22.952], [5.909, 2.317, 15.595], [5.721, 1.849, 25.568], [0.14, 4.965, 20.64], [9.334, 4.054, 19.579], [8.591, 3.069, 25.268], [6.87, 6.437, 23.369], [0.155, 1.208, 20.65], [7.98, 0.979, 23.838], [6.386, 1.286, 19.031], [4.263, 5.046, 24.461], [7.262, 6.978, 18.394], [0.343, 6.17, 18.737], [6.491, 8.63, 19.369], [3.652, 7.013, 14.179], [3.42, 3.123, 24.63], [6.659, 5.158, 19.067], [0.144, 8.294, 22.809], [4.151, 6.287, 20.232], [5.492, 6.875, 24.743], [2.674, 1.254, 23.038], [1.627, 6.573, 23.199], [0.797, 9.564, 14.63], [4.116, 3.216, 20.587], [5.952, 4.402, 25.248], [0.494, 0.25, 18.654], [2.481, 6.692, 19.016], [0.889, 3.039, 21.286], [2.522, 9.989, 19.357], [6.781, 2.916, 24.328], [3.047, 3.075, 19.208], [2.913, 9.562, 15.063], [8.366, 2.17, 14.805], [2.207, 6.399, 15.213], [9.336, 6.475, 21.005], [1.182, 7.648, 14.251], [4.596, 1.185, 16.846], [1.417, 10.095, 21.136], [8.968, 8.175, 18.783], [4.114, 2.747, 17.899], [8.773, 3.572, 15.801], [8.86, 1.563, 19.84], [10.101, 6.984, 17.389], [10.486, 8.739, 16.509], [2.292, 10.435, 10.266], [8.512, 0.134, 17.507], [9.358, 9.846, 20.8], [7.722, 3.418, 17.162], [3.379, 0.324, 14.047], [0.442, 6.275, 16.144], [9.742, 9.691, 13.486], [2.165, 1.67, 19.547], [10.138, 10.345, 17.215], [3.567, 1.438, 15.554], [8.408, 4.92, 14.621], [5.373, 7.242, 12.305], [2.833, 6.497, 16.967], [7.687, 8.4, 12.509], [6.59, 1.934, 14.016]]}, "structure_after_r2SCAN": {"cell_angstrom": [10.5, 10.5, 31.0], "elements": "Si Si O O Si O Si O Si Si O O O O O O Si O O Si O O Si O O O O O Si O O O O Si O O Si Si O O Si O Si Si O O Si Si O O O O O O Si O O O O O O O Si O O Si O Si Si O O Si O O O O O O Hf O Hf O O O Hf O O O O O O O Hf O O Hf O O O Hf O Hf Hf Hf Hf O Hf O Hf Hf O Hf O O O O O Hf O O Hf Hf O O Hf Hf O O O O O O O O O Hf Hf O O O Hf O Hf Hf V O O W O O V O O O V O V O O O O O V O O O V O O O O O W", "tags": "01010000111000011101111001001111111001100001110001010110001110011110111022211112211121111122122211112122122121122121211221212111121112221121111211111111111111111111111111111", "positions_angstrom": [[4.026, 0.804, 6.402], [10.299, 3.4, 11.165], [7.85, 9.579, 5.556], [6.752, 7.524, 10.122], [6.425, 9.243, 6.313], [7.815, 1.216, 8.769], [9.622, 6.257, 6.231], [5.628, 2.714, 9.049], [2.815, 7.484, 9.068], [2.66, 2.809, 10.611], [2.173, 5.11, 14.836], [0.784, 2.546, 5.711], [5.471, 4.987, 5.762], [0.204, 5.222, 5.53], [9.85, 6.064, 7.85], [2.228, 8.662, 8.206], [5.303, 1.539, 10.278], [7.862, 9.35, 15.133], [6.724, 6.075, 7.823], [5.863, 6.564, 9.107], [10.278, 4.462, 9.955], [3.439, 4.181, 10.31], [8.229, 4.8, 12.988], [9.876, 7.841, 5.884], [8.093, 5.905, 5.721], [3.293, 8.073, 10.579], [2.8, 4.302, 5.65], [1.184, 4.244, 7.723], [6.96, 7.4, 11.724], [4.96, 10.401, 10.245], [1.678, 6.281, 9.268], [2.169, 2.159, 9.233], [5.844, 10.908, 16.187], [4.737, 4.098, 9.318], [5.727, 5.19, 9.969], [3.598, 0.368, 7.935], [8.024, 10.09, 8.679], [8.208, 9.697, 13.563], [7.747, 6.04, 12.113], [4.524, 2.376, 6.246], [1.084, 0.961, 6.014], [5.212, 10.276, 5.929], [9.383, 9.387, 6.125], [8.13, 1.218, 10.369], [3.974, 1.968, 11.177], [1.34, 3.02, 11.544], [1.238, 4.073, 6.111], [2.177, 0.593, 8.724], [4.113, 4.438, 7.903], [3.831, 9.538, 12.529], [6.049, 7.687, 5.915], [4.382, 7.04, 8.64], [2.629, 0.649, 5.533], [8.347, 10.059, 10.31], [4.605, 8.276, 13.347], [6.734, 9.429, 7.915], [9.28, 9.691, 7.731], [1.032, 0.646, 7.602], [6.727, 1.639, 11.091], [9.561, 4.11, 12.422], [10.233, 3.773, 16.373], [10.432, 10.447, 5.432], [4.257, 4.004, 6.345], [9.4, 2.07, 10.858], [6.974, 3.66, 12.978], [6.353, 9.395, 15.766], [7.489, 0.638, 13.346], [0.467, 5.274, 8.743], [3.596, 9.632, 10.789], [5.448, 9.068, 14.461], [6.326, 8.319, 16.965], [6.55, 6.152, 6.228], [5.51, 10.605, 24.712], [7.976, 9.185, 23.37], [2.96, 10.728, 24.825], [1.404, 9.076, 19.067], [6.572, 7.408, 21.25], [0.153, 1.882, 22.76], [7.998, 10.924, 19.428], [10.483, 10.756, 24.868], [9.812, 2.182, 24.516], [4.277, 10.978, 20.576], [2.259, 5.205, 19.123], [5.05, 1.384, 13.494], [9.579, 5.519, 24.383], [5.339, 9.258, 22.581], [3.762, 0.886, 17.743], [8.636, 6.819, 17.154], [0.366, 1.019, 15.778], [0.264, 5.654, 22.754], [3.071, 7.386, 24.753], [8.0, 5.334, 23.199], [5.111, 8.918, 20.58], [0.575, 3.845, 24.662], [8.445, 7.211, 24.843], [6.731, 10.79, 23.142], [6.894, 11.195, 21.203], [6.731, 3.845, 20.908], [5.451, 5.676, 22.772], [7.799, 3.828, 19.109], [5.54, 2.129, 22.907], [5.646, 5.62, 20.756], [4.215, 9.068, 24.264], [1.905, 3.841, 23.136], [10.424, 8.794, 20.503], [2.728, 9.095, 22.85], [1.616, 10.791, 23.219], [1.952, 0.828, 13.335], [4.267, 1.882, 24.516], [5.514, 2.123, 20.735], [1.571, 7.317, 20.978], [9.637, 8.86, 24.42], [0.385, 7.271, 24.724], [3.813, 9.027, 19.023], [2.805, 5.633, 22.909], [5.824, 2.862, 15.463], [5.792, 2.572, 25.524], [0.215, 5.662, 20.599], [9.426, 4.774, 19.503], [8.662, 3.791, 25.224], [6.941, 7.16, 23.326], [0.279, 1.92, 20.582], [8.05, 1.701, 23.794], [6.519, 1.978, 19.009], [4.334, 5.769, 24.418], [7.382, 7.652, 18.496], [0.441, 6.864, 18.72], [6.606, 9.351, 19.388], [3.718, 7.231, 14.189], [3.491, 3.846, 24.587], [6.761, 5.793, 19.065], [0.217, 9.003, 22.77], [4.239, 6.965, 20.211], [5.563, 7.598, 24.7], [2.745, 1.977, 22.995], [1.698, 7.295, 23.155], [0.851, 9.882, 14.535], [4.276, 3.883, 20.359], [6.023, 5.124, 25.204], [0.616, 0.896, 18.542], [2.584, 7.378, 18.996], [0.987, 3.753, 21.236], [2.652, 10.683, 19.31], [6.852, 3.638, 24.285], [3.13, 3.747, 19.021], [2.973, 9.876, 15.071], [8.312, 2.392, 14.949], [2.262, 6.754, 15.24], [9.411, 7.183, 20.95], [1.237, 7.948, 14.237], [4.643, 1.775, 16.617], [1.523, 10.825, 21.097], [9.082, 8.865, 18.758], [4.063, 3.425, 17.64], [8.752, 3.888, 15.816], [9.004, 2.261, 19.735], [10.164, 7.483, 17.292], [10.606, 9.155, 16.479], [2.288, 10.428, 10.256], [8.652, 0.717, 17.435], [9.482, 10.568, 20.753], [7.662, 3.985, 17.131], [3.451, 0.564, 13.983], [0.435, 6.613, 16.128], [9.788, 9.897, 13.42], [2.237, 2.36, 19.466], [10.256, 10.82, 17.164], [3.511, 1.81, 15.386], [8.482, 5.15, 14.547], [5.47, 7.384, 12.364], [2.854, 7.073, 16.967], [7.708, 8.598, 12.509], [6.652, 2.19, 14.011]]}, "run_times": ["melt and quench of 2 cells with the learned potential PET-MAD, 64 runs (173 atoms): 3,516 to 6,441 s each on 4 vCPUs (AMD EPYC).", "r²SCAN relaxation, 128 runs (173 atoms): 107 to 1,546 s each on 16 vCPUs (AMD EPYC, Intel Xeon).", "HSE06 single point, 4 runs (173 atoms): 647 to 3,188 s each on 16 vCPUs (AMD EPYC, Intel Xeon)."]}